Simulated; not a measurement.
{"formula": "Cs2AgBiBr6", "space_group": "Fm-3m", "property": "the elastic constants, and the bulk, shear and Young's moduli", "method": {"name": "small strains, starting from the crystal as relaxed in r²SCAN", "program": "our DFT code", "run_in": "r²SCAN", "as_run": ["Our DFT code strained the relaxed crystal, in r²SCAN."], "in_general": "The cell is strained slightly along each independent direction, its atoms are relaxed, and the elastic constants are read from the stresses, in the ground state's own method and magnetic order. The moduli are Hill's means for a dense polycrystal at 0 K. They say how a perfect crystal gives at first, and nothing of when it yields or breaks. Our DFT code, VASP or ABINIT gives the forces and stresses, and our own scripts fit the constants to them. Outside our DFT code they also relax the atoms, and they correct VASP's stress for its cutoff."}, "notes": ["Our DFT code strained the relaxed crystal, in r²SCAN."], "values": {"bulk_modulus_in_GPa": 25, "shear_modulus_in_GPa": 10, "Young's_modulus_in_GPa": 26}, "structure": {"cell": {"a": 11.344}, "sites": [["Cs", "8c", 0.25, 0.25, 0.25], ["Ag", "4a", 0, 0, 0], ["Bi", "4b", 0.5, 0.5, 0.5], ["Br", "24e", 0.2482, 0, 0]], "relaxed_in": "r²SCAN", "starting_structure": "a calculated one from the Materials Project"}, "notes_on_the_results": {"notes": ["Elastic constants in GPa (atoms relaxed under strains of about 1%): C₁₁ = 41.4, C₁₂ = 16.3, C₄₄ = 8.0.", "A polycrystal, by Hill's mean: bulk modulus 24.6 GPa, shear modulus 9.6 GPa, Young's modulus 25.5 GPa, Poisson's ratio 0.33."]}, "run_times": {"this_calculation": ["Our DFT code, r²SCAN relaxation in a fixed cell for the elastic constants, 2 runs (10 atoms, 4×4×4 k-mesh): 10 s (3 steps) and 14 s (4 steps) on 16 vCPUs.", "Our DFT code, r²SCAN relaxation in a fixed cell for the elastic constants (10 atoms, 4×4×4 k-mesh, 2 steps): 18 s on 4 vCPUs (Intel Xeon).", "Together these used 7.6 vCPU-minutes."]}}